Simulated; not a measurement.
{"formula": "Ca8Pt2Sb", "space_group": "C2/m", "property": "plasma frequency and Fermi velocity", "method": {"name": "r²SCAN", "program": "The DFT code and BoltzTraP2 26.3.1", "known_error": "In our tests on 28 metals, its plasma frequencies missed the measured ones by 13% in the median and were mostly too high, most of all in the magnets Fe and FeSn, at 1.7 and 2.6 times the measured."}, "notes": ["BoltzTraP2 interpolated the bands from 1412 irreducible k-points. The sums over the Fermi surface are at 300 K, without spin–orbit coupling. The plasma frequency is Drude's, unscreened. All electrons are taken to have one mean free path λ, which isn't calculated. Correlations that make electrons heavier are left out."], "values": {"plasma_frequency_eV": 2.14, "rms_fermi_velocity_1e5_m_per_s": 3.21, "resistivity_times_mean_free_path_1e-16_ohm_m2": 37.3, "lowest_plasma_frequency_eV": 1.85, "highest_plasma_frequency_eV": 2.37, "resistivity_times_mean_free_path_along_best_axis_1e-16_ohm_m2": 30.0, "resistivity_times_mean_free_path_along_worst_axis_1e-16_ohm_m2": 48.5}, "structure": {"cell": {"a": 9.201, "b": 13.427, "c": 5.595, "beta": 103.37}, "sites": [["Ca", "4g", 0, 0.2441, 0], ["Ca", "4i", 0.38, 0, 0.2029], ["Ca", "8j", 0.1971, 0.1362, 0.5847], ["Pt", "4h", 0, 0.3153, 0.5], ["Sb", "2a", 0, 0, 0]], "relaxed_in": "r²SCAN", "starting_structure": "a calculated one from the Alexandria database"}, "ground_state": {"method": "r²SCAN", "program": "dft", "energy_above_hull_meV_per_atom": 90, "magnetic_order": "none"}, "notes_on_the_results": {"notes": ["The plasma frequency is 2.37 eV at 7° from a, 2.18 at 7° from the normal to the ab plane and 1.85 along b, with a root mean square of 2.14. On their own k-mesh, these sums have 0.52 states per eV and atom at the Fermi level.", "The resistivity times λ is 30.0 × 10⁻¹⁶ Ω m² at 5° from a, 38.0 at 5° from the normal to the ab plane and 48.5 along b, with a harmonic mean of 37.3."]}, "run_times": {"this_property": ["r²SCAN single point with band energies, 7 runs (11 atoms, 144 k-points): from 9 s (bands at 72 k-points) to 51 s (bands at 1,412 k-points) on 16 vCPUs, summing to 2.8 min.", "BoltzTraP2, band interpolation and Boltzmann transport, 4 runs (11 atoms, 6 bands): from 3 s (72 irreducible k-points) to 8 s (1,412 irreducible k-points) on 4 vCPUs (AMD EPYC), summing to 17 s.", "Together these used 46 vCPU-minutes."]}}